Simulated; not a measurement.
{"material": "phosphorene on MgAl₂S₄", "family": "stacked monolayers of unlike semiconductors", "design": {"first": "MgAl2S4", "second": "phosphorene"}, "what": "The band offsets of one monolayer on another. The barrier for an electron is the second sheet's conduction edge less the first's, and for a hole the first's valence edge less the second's. Where a sheet's two faces are of different elements, the one named last faces the other sheet. A polar sheet's free structure may be given either way up. No sheet's stability was tested. Structures are Cartesian, in Å.", "method": "The programs are VASP 6.6.1 (our patched build r9) and our DFT code, both without spin polarisation. Each free sheet is relaxed in r²SCAN+rVV10 in VASP, within its structure type, after a rough relaxation in PBEsol. Its band edges against the vacuum are from HSE06 in VASP, plus a shift by spin–orbit coupling. Its r²SCAN edges, which are given for comparison, are also VASP's, without the coupling. For MgAl₂S₄, the spin–orbit shift is from r²SCAN in VASP. For phosphorene, the spin–orbit shift is from r²SCAN in VASP. A slightly strained common cell gives the spacing, the binding and the dipole that joining makes, which is added to the offsets. The stack is relaxed in r²SCAN+rVV10 in VASP, with no dipole correction, and then in our DFT code, with a dipole correction, to forces of 0.03 eV/Å. Its binding and dipole are from single points in r²SCAN+rVV10 in our DFT code, with a dipole correction and without spin–orbit coupling. The common cell stands for a twisted or incommensurate stack, on which the spacing and binding depend. The sheets' mixing of states and screening of each other are left out, as are excitons, and an alloy is one ordered cell. The check against measurements used only VASP, with spin–orbit shifts from r²SCAN, so the steps in our DFT code are untested against measurement.", "check_against_measurements": {"summary": "No barrier for electrons was scored against a measurement in this family. Five between dichalcogenides of Mo, W or Pt were missed by 0.07 eV on average (Baranowski 2017, Li 2021, Catanzaro 2023, Zhao 2024, Zhang 2025). The one that was found for another sheet, from MoS₂ into BN, is converted from two measurements for holes that disagree (Xing 2020, Huberich 2026), and the calculation is 1.3 eV under their mean. The barrier for holes failed its check, mostly through doubtful measurements that it missed by up to 2.8 eV, as from WSe₂ into SnS₂ (Zribi 2019). It was 0.4 to 0.5 eV too small into BN from three dichalcogenides (Ulstrup 2019, Sushko 2020, Magorrian 2022), and 0.4 too large from MoSe₂ into PbI₂ (Xiao 2020). From WS₂ into GaS it is 0.97 eV, against 0.58 for stoichiometric GaS and 0.92 for a sulphur-poor film (Lu 2021). The least change below is a guess from those misses. No binding energy was checked.", "properties": {"barrier for electrons": {"bar": "unchecked", "least_change_taken_as_resolved": "0.6 eV"}}, "failed": {"barrier for holes": "an error in a change of 1.12 eV, against a bar of 0.35 and 1.07 for predicting no change, mostly through three doubtful measurements among nine"}}, "caution": "Some of these results are doubtful; see the notes after them.", "first": {"name": "MgAl2S4", "formula": "MgAl2S4", "structure_type": "octahedra between two planes of tetrahedra", "edges_against_the_facing_vacuum_eV": {"r2SCAN": {"valence": -5.553, "conduction": -3.004}, "HSE06": {"valence": -5.929, "conduction": -2.881}, "HSE06_with_spin_orbit_shift": {"valence": -5.899, "conduction": -2.881}}, "edges_in_this_cell's_zone": ["Γ", "M"], "gap_eV": 3.018, "least_direct_gap_eV": 3.237, "vacuum_rise_from_far_to_facing_side_eV": -0.0, "before_relaxing": {"symbols": ["Mg", "S", "Al", "S", "Al", "S", "S"], "cell": [[3.715232, 0.0, 0.0], [-1.857616, 3.217485, 0.0], [0.0, 0.0, 23.038373]], "positions": [[0.0, 0.0, 11.519186], [-0.0, 2.14499, 10.138035], [-0.0, 2.14499, 7.967679], [1.857616, 1.072495, 12.900337], [1.857616, 1.072495, 15.070693], [0.0, 0.0, 7.0], [0.0, 0.0, 16.038372]]}, "relaxed": {"symbols": ["Mg", "S", "Al", "S", "Al", "S", "S"], "cell": [[3.6778, 0.0, 0.0], [-1.8389, 3.185068, 0.0], [0.0, 0.0, 22.991426]], "positions": [[0.0, 0.0, 11.495713], [-0.0, 2.123379, 10.111002], [-0.0, 2.123379, 7.956874], [1.8389, 1.061689, 12.880424], [1.8389, 1.061689, 15.034552], [0.0, 0.0, 7.0], [0.0, 0.0, 15.991426]]}}, "second": {"name": "phosphorene", "formula": "P", "structure_type": "puckered, like black phosphorus", "edges_against_the_facing_vacuum_eV": {"r2SCAN": {"valence": -5.189, "conduction": -4.121}, "HSE06": {"valence": -5.442, "conduction": -3.887}, "HSE06_with_spin_orbit_shift": {"valence": -5.441, "conduction": -3.887}}, "edges_in_this_cell's_zone": ["0.09 Å⁻¹ from Γ", "Γ"], "gap_eV": 1.554, "least_direct_gap_eV": 1.555, "vacuum_rise_from_far_to_facing_side_eV": 0.0, "before_relaxing": {"symbols": ["P", "P", "P", "P"], "cell": [[3.2956, 0.0, 0.0], [0.0, 4.5368, 0.0], [0.0, 0.0, 16.0972]], "positions": [[0.0, 0.362944, 9.0972], [1.6478, 1.905456, 9.0972], [1.6478, 2.631344, 7.0], [0.0, -0.362944, 7.0]]}, "relaxed": {"symbols": ["P", "P", "P", "P"], "cell": [[3.280529, 0.0, 0.0], [0.0, 4.582374, 0.0], [0.0, 0.0, 16.082284]], "positions": [[0.0, 0.414175, 9.082284], [1.640265, 1.877012, 9.082284], [1.640265, 2.705361, 7.0], [0.0, 4.168199, 7.0]]}}, "alignment": "type I, with both carriers lowest in phosphorene", "barriers_from_first_into_second_eV": {"electron": -0.887, "hole": -0.577}, "stack": {"principal_strains": [[0.0278, -0.0023], [0.0023, -0.0256]], "spacing_A": 3.505, "rigid_binding_meV_per_A2": 14.64, "rise_of_second_sheet_by_the_dipole_eV": 0.119, "before_relaxing": {"symbols": ["Mg", "S", "Al", "S", "Al", "S", "S", "Mg", "S", "Al", "S", "Al", "S", "S", "Mg", "S", "Al", "S", "Al", "S", "S", "Mg", "S", "Al", "S", "Al", "S", "S", "Mg", "S", "Al", "S", "Al", "S", "S", "Mg", "S", "Al", "S", "Al", "S", "S", "Mg", "S", "Al", "S", "Al", "S", "S", "Mg", "S", "Al", "S", "Al", "S", "S", "Mg", "S", "Al", "S", "Al", "S", "S", "Mg", "S", "Al", "S", "Al", "S", "S", "Mg", "S", "Al", "S", "Al", "S", "S", "P", "P", "P", "P", "P", "P", "P", "P", "P", "P", "P", "P", "P", "P", "P", "P", "P", "P", "P", "P", "P", "P", "P", "P", "P", "P", "P", "P", "P", "P", "P", "P", "P", "P", "P", "P"], "cell": [[9.786223, 0.0, 0.0], [0.345542, 13.50158, 0.0], [0.0, 0.0, 28.48471]], "positions": [[7.399969, 11.046747, 11.495713], [6.75451, 9.001053, 10.111002], [6.75451, 9.001053, 7.956874], [5.313633, 10.637609, 12.880424], [5.313633, 10.637609, 15.034552], [7.399969, 11.046747, 7.0], [7.399969, 11.046747, 15.991426], [8.195387, 7.364498, 11.495713], [7.549928, 5.318804, 10.111002], [7.549928, 5.318804, 7.956874], [6.109051, 6.95536, 12.880424], [6.109051, 6.95536, 15.034552], [8.195387, 7.364498, 7.0], [8.195387, 7.364498, 15.991426], [8.990805, 3.682249, 11.495713], [8.345346, 1.636555, 10.111002], [8.345346, 1.636555, 7.956874], [6.904469, 3.273111, 12.880424], [6.904469, 3.273111, 15.034552], [8.990805, 3.682249, 7.0], [8.990805, 3.682249, 15.991426], [3.872756, 12.274163, 11.495713], [3.227296, 10.228469, 10.111002], [3.227296, 10.228469, 7.956874], [1.786419, 11.865025, 12.880424], [1.786419, 11.865025, 15.034552], [3.872756, 12.274163, 7.0], [3.872756, 12.274163, 15.991426], [4.668174, 8.591914, 11.495713], [4.022714, 6.54622, 10.111002], [4.022714, 6.54622, 7.956874], [2.581837, 8.182776, 12.880424], [2.581837, 8.182776, 15.034552], [4.668174, 8.591914, 7.0], [4.668174, 8.591914, 15.991426], [5.463591, 4.909665, 11.495713], [4.818132, 2.863971, 10.111002], [4.818132, 2.863971, 7.956874], [3.377255, 4.500527, 12.880424], [3.377255, 4.500527, 15.034552], [5.463591, 4.909665, 7.0], [5.463591, 4.909665, 15.991426], [6.259009, 1.227416, 11.495713], [5.959092, 12.683302, 10.111002], [5.959092, 12.683302, 7.956874], [4.172673, 0.818278, 12.880424], [4.172673, 0.818278, 15.034552], [6.259009, 1.227416, 7.0], [6.259009, 1.227416, 15.991426], [1.14096, 9.819331, 11.495713], [0.4955, 7.773636, 10.111002], [0.4955, 7.773636, 7.956874], [8.840847, 9.410192, 12.880424], [8.840847, 9.410192, 15.034552], [1.14096, 9.819331, 7.0], [1.14096, 9.819331, 15.991426], [1.936378, 6.137082, 11.495713], [1.290918, 4.091387, 10.111002], [1.290918, 4.091387, 7.956874], [9.636264, 5.727943, 12.880424], [9.636264, 5.727943, 15.034552], [1.936378, 6.137082, 7.0], [1.936378, 6.137082, 15.991426], [2.731796, 2.454833, 11.495713], [2.086336, 0.409138, 10.111002], [2.086336, 0.409138, 7.956874], [0.645459, 2.045694, 12.880424], [0.645459, 2.045694, 15.034552], [2.731796, 2.454833, 7.0], [2.731796, 2.454833, 15.991426], [0.0, 0.0, 11.495713], [9.486306, 11.455885, 10.111002], [9.486306, 11.455885, 7.956874], [8.045429, 13.092441, 12.880424], [8.045429, 13.092441, 15.034552], [0.0, 0.0, 7.0], [0.0, 0.0, 15.991426], [0.320411, 0.576777, 19.402426], [1.988217, 2.013486, 19.402426], [2.009038, 2.82704, 21.48471], [0.41477, 4.263749, 21.48471], [0.435591, 5.077304, 19.402426], [2.103398, 6.514013, 19.402426], [2.124219, 7.327566, 21.48471], [0.529951, 8.764276, 21.48471], [0.550772, 9.57783, 19.402426], [2.218579, 11.014539, 19.402426], [2.2394, 11.828093, 21.48471], [0.645131, 13.264802, 21.48471], [3.582485, 0.576777, 19.402426], [5.250292, 2.013486, 19.402426], [5.271113, 2.82704, 21.48471], [3.676844, 4.263749, 21.48471], [3.697666, 5.077304, 19.402426], [5.365472, 6.514013, 19.402426], [5.386293, 7.327566, 21.48471], [3.792025, 8.764276, 21.48471], [3.812846, 9.57783, 19.402426], [5.480653, 11.014539, 19.402426], [5.501474, 11.828093, 21.48471], [3.907206, 13.264802, 21.48471], [6.844559, 0.576777, 19.402426], [8.512366, 2.013486, 19.402426], [8.533187, 2.82704, 21.48471], [6.938919, 4.263749, 21.48471], [6.95974, 5.077304, 19.402426], [8.627547, 6.514013, 19.402426], [8.648368, 7.327566, 21.48471], [7.054099, 8.764276, 21.48471], [7.074921, 9.57783, 19.402426], [8.742727, 11.014539, 19.402426], [8.763548, 11.828093, 21.48471], [7.16928, 13.264802, 21.48471]]}, "relaxed": {"symbols": ["Mg", "S", "Al", "S", "Al", "S", "S", "Mg", "S", "Al", "S", "Al", "S", "S", "Mg", "S", "Al", "S", "Al", "S", "S", "Mg", "S", "Al", "S", "Al", "S", "S", "Mg", "S", "Al", "S", "Al", "S", "S", "Mg", "S", "Al", "S", "Al", "S", "S", "Mg", "S", "Al", "S", "Al", "S", "S", "Mg", "S", "Al", "S", "Al", "S", "S", "Mg", "S", "Al", "S", "Al", "S", "S", "Mg", "S", "Al", "S", "Al", "S", "S", "Mg", "S", "Al", "S", "Al", "S", "S", "P", "P", "P", "P", "P", "P", "P", "P", "P", "P", "P", "P", "P", "P", "P", "P", "P", "P", "P", "P", "P", "P", "P", "P", "P", "P", "P", "P", "P", "P", "P", "P", "P", "P", "P", "P"], "cell": [[9.786223, 0.0, 0.0], [0.345542, 13.50158, 0.0], [0.0, 0.0, 28.668973]], "positions": [[7.404405, 10.980611, 11.509738], [6.777801, 8.925438, 10.145214], [6.720208, 8.952473, 7.987827], [5.299909, 10.579208, 12.875352], [5.354021, 10.551214, 15.032407], [7.353079, 11.00427, 7.052781], [7.454535, 10.956749, 15.964386], [8.200189, 7.298835, 11.510938], [7.573476, 5.243657, 10.144903], [7.515501, 5.26999, 7.987794], [6.095247, 6.896737, 12.875965], [6.15168, 6.871921, 15.033436], [8.148705, 7.322, 7.053438], [8.252019, 7.27316, 15.960793], [8.995813, 3.616067, 11.510951], [8.368902, 1.56145, 10.14624], [8.310779, 1.588061, 7.988818], [6.892143, 3.217489, 12.87961], [6.952745, 3.194677, 15.037547], [8.943939, 3.639485, 7.053657], [9.051471, 3.594382, 15.973782], [3.877943, 12.206904, 11.509086], [3.250982, 10.151623, 10.145307], [3.192701, 10.179986, 7.988049], [1.774352, 11.809183, 12.875782], [1.836101, 11.782663, 15.033244], [3.82538, 12.231934, 7.053175], [3.930639, 12.179822, 15.974033], [4.673544, 8.523881, 11.510934], [4.046371, 6.469492, 10.145352], [3.988369, 6.497494, 7.988177], [2.569912, 8.123864, 12.878363], [2.63356, 8.097508, 15.035663], [4.621037, 8.549427, 7.053145], [4.729721, 8.501048, 15.972318], [5.469736, 4.842031, 11.510571], [4.842205, 2.787605, 10.145651], [4.784144, 2.815243, 7.988319], [3.366318, 4.441125, 12.876936], [3.427529, 4.411397, 15.034253], [5.41648, 4.867038, 7.052979], [5.521285, 4.820966, 15.974341], [6.264966, 1.161301, 11.511964], [5.982772, 12.60815, 10.144653], [5.924857, 12.634726, 7.987506], [4.160531, 0.757317, 12.875575], [4.216552, 0.727006, 15.032559], [6.212309, 1.185117, 7.052997], [6.316699, 1.139463, 15.959413], [1.147532, 9.752923, 11.51223], [0.519807, 7.697994, 10.146628], [0.461211, 7.72538, 7.989309], [8.828458, 9.35435, 12.876483], [8.884944, 9.325007, 15.033408], [1.09364, 9.77698, 7.053628], [1.20346, 9.729858, 15.959873], [1.943045, 6.069398, 11.511784], [1.314955, 4.015065, 10.145922], [1.256782, 4.042659, 7.988723], [9.623329, 5.671168, 12.873264], [9.679252, 5.639215, 15.029653], [1.888956, 6.094833, 7.053951], [1.994757, 6.040915, 15.957792], [2.737756, 2.387516, 11.511697], [2.109357, 0.333714, 10.145368], [2.051811, 0.36094, 7.988098], [0.632682, 1.989613, 12.878108], [0.689157, 1.962034, 15.035388], [2.685042, 2.412786, 7.053336], [2.794888, 2.359053, 15.963614], [0.351005, 13.435375, 11.51126], [9.510139, 11.380034, 10.145649], [9.451812, 11.407767, 7.988488], [8.031935, 13.034443, 12.875637], [8.091147, 13.007673, 15.032839], [9.73891, -0.042064, 7.053633], [0.402051, 13.409258, 15.964654], [0.324431, 0.691121, 19.512665], [1.945153, 2.179461, 19.491602], [2.02134, 2.960313, 21.588284], [0.390863, 4.42666, 21.566884], [0.443809, 5.218561, 19.466888], [2.078031, 6.700859, 19.486247], [2.133767, 7.451855, 21.598334], [0.507607, 8.927932, 21.61496], [0.543526, 9.684, 19.502848], [2.175044, 11.168813, 19.458225], [2.243682, 11.947714, 21.562752], [0.612995, 13.413846, 21.611371], [3.576214, 0.708167, 19.443695], [5.228862, 2.171084, 19.446234], [5.274029, 2.952819, 21.54962], [3.658716, 4.433134, 21.551413], [3.693602, 5.211484, 19.444483], [5.345406, 6.676417, 19.441993], [5.390842, 7.452525, 21.550631], [3.770494, 8.925896, 21.572659], [3.807027, 9.700741, 19.46439], [5.453499, 11.168453, 19.453776], [5.497074, 11.946824, 21.560324], [3.877913, 13.4212, 21.546562], [6.848401, 0.68216, 19.482075], [8.484376, 2.158553, 19.470677], [8.536371, 2.958584, 21.56643], [6.909767, 4.426704, 21.56401], [6.982955, 5.211048, 19.464291], [8.610954, 6.694384, 19.511189], [8.650039, 7.458246, 21.618586], [7.022566, 8.928331, 21.567671], [7.084027, 9.695367, 19.457647], [8.723178, 11.174506, 19.477314], [8.755532, 11.945191, 21.587262], [7.132231, 13.422018, 21.587855]]}}, "notes_on_the_results": {"warnings": ["One barrier is too near zero for this method to settle the type of alignment."]}, "run_times": ["relaxation in r²SCAN+rVV10, in our DFT code (113 atoms): 220 s on 16 vCPUs (Intel Xeon).", "single point in r²SCAN+rVV10, in our DFT code, 3 runs (36 to 113 atoms): 22 to 39 s each on 16 vCPUs (AMD EPYC, Intel Xeon)."]}